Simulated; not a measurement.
{"formula": "Ag2MgSiS4", "space_group": "I-42m", "property": "dielectric response", "method": {"name": "r²SCAN perturbation theory, at 0 K", "program": "dft"}, "notes": ["The indices and the reflectance, at normal incidence, hold well below the gap and above the vibrations, and the polarisability is by Clausius and Mossotti's relation. A single permittivity is a mean over directions, and the single index and the reflectance follow from the mean electronic permittivity. The principal indices are listed lowest first, and the birefringence is their spread.", "Tensors have x along a and y in the plane of a and b, and a Born tensor is that of the atom at its site's listed position, with a row for each direction of the field.", "The listed frequencies are harmonic, at Γ and transverse, with each degenerate set given once. Stability away from Γ wasn't calculated.", "The static permittivity is for a cell that keeps its shape, so it leaves out any part from a piezoelectric strain.", "The remaining notes are on the crystal's structure and ground state.", "r²SCAN puts Cu's and Ag's filled d levels too high, so such a compound's gap is typically 0.6 to 1.1 eV too narrow, and can close."], "caution": "Some of these results are doubtful; see the notes after them.", "structure": {"cell": {"a": 5.467, "c": 11.603}, "sites": [["Ag", "4d", 0, 0.5, 0.25], ["Mg", "2a", 0, 0, 0], ["Si", "2b", 0, 0, 0.5], ["S", "8i", 0.2238, 0.2238, 0.3916]], "relaxed_in": "r²SCAN", "starting_structure": "a calculated one, made by putting other elements into a structure from the Materials Project or the Crystallography Open Database and relaxing it with the learned potential PET-OMat"}, "values": {"static_permittivity": 7.7, "electronic_permittivity": 5.28, "ionic_permittivity": 2.42, "refractive_index": 2.3, "principal_refractive_indices": [2.249, 2.249, 2.393], "birefringence": 0.144, "reflectance_below_the_gap": 0.155, "electronic_polarisability_Å3_per_formula_unit": 24.3, "static_permittivity_tensor": [[7.76, 0, 0], [0, 7.76, 0], [0, 0, 7.57]], "electronic_permittivity_tensor": [[5.06, 0, 0], [0, 5.06, 0], [0, 0, 5.73]], "born_charges_e": [{"site": "Ag", "mean": 1.0, "tensor": [[0.95, 0.01, 0], [-0.01, 0.95, 0], [0, 0, 1.1]]}, {"site": "Mg", "mean": 2.13, "tensor": [[2.4, 0, 0], [0, 2.4, 0], [0, 0, 1.59]]}, {"site": "Si", "mean": 2.95, "tensor": [[2.79, 0, 0], [0, 2.79, 0], [0, 0, 3.28]]}, {"site": "S", "mean": -1.77, "tensor": [[-1.77, -0.57, 0.35], [-0.57, -1.77, 0.35], [0.45, 0.45, -1.77]]}], "infrared_active_frequencies_cm-1": [50, 67, 149, 173, 189, 260, 313, 343, 481, 504], "permittivity_that_each_adds": [0.0, 0.06, 0.05, 0.21, 0.68, 0.07, 0.56, 0.07, 0.44, 0.29], "other_optical_frequencies_cm-1": [59, 233, 279, 284, 389], "highest_polar_longitudinal_frequency_cm-1": 543}, "ground_state": {"method": "r²SCAN", "program": "dft", "energy_above_hull_meV_per_atom": 29, "magnetic_order": "none"}, "notes_on_the_results": {"notes": ["The k-mesh may be coarse for the vibrations. It wasn't refined further, since a small error in their forces would change the static permittivity by under 4%.", "Of the 2.42 that the ions add to the mean permittivity, 0.68 comes from the vibration at 189 cm⁻¹ (kinetic energy 75% S, 12% Ag and 12% Mg), 0.56 from that at 313 cm⁻¹ (62% Mg and 37% S) and 0.44 from that at 481 cm⁻¹ (63% Si and 37% S). The lowest vibration that adds 0.1 or more is at 173 cm⁻¹ (40% S, 26% Si, 19% Mg and 14% Ag), and adds 0.21. The polar vibrations' mean frequency, weighted by what each adds and taken over inverse squares, is 248 cm⁻¹. That leaves out those under 149 cm⁻¹, which together add only 0.06.", "The lowest optical vibration's kinetic energy is 72% Ag and 17% S, and the highest one's 65% Si and 34% S."], "on_the_method": {"known_error": "In our tests against measurements, in r²SCAN, electronic permittivities over 5, in transition metals' compounds, were typically 16% too high (12 crystals), and static ones under 20 in those compounds were 13% off (10, mostly measured at room temperature)."}}, "run_times": {"this_property": ["r²SCAN DFPT Γ-point phonons, permittivity and Born charges with their ground state (8 atoms, 75 k-points, further k-points of its own for the field's response): 46 s on 4 vCPUs (Intel Xeon 6975P-C)."]}}